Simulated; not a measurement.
{"formula": "Mo2O2(PO4)(P2O7)", "space_group": "P-1", "property": "band gap and magnetic moments under pressure", "method": {"name": "r²SCAN+U (U = 2.7 eV on Mo), from cells of slightly less and more volume with the shape and atoms relaxed, at 0 K", "program": "dft", "known_error": "In our tests of r²SCAN on nine mostly stiff crystals without moments, the gap's dE/d ln V was on average 1.0 eV from the measured one and its dE/dP 7 meV per GPa, though a soft crystal's error per GPa can be many times that, and those tests say nothing of a magnet's slopes."}, "notes": ["The remaining notes are on the crystal's structure and ground state.", "The gap in r²SCAN+U may be too narrow, but a U on Mo or W can also open a gap in a crystal that is really a metal.", "r²SCAN+U can choose the wrong magnetic order, or give one to a crystal that really has none.", "A U can give moments to a compound with one d electron that really has none, as it does the metal SrVO₃, and VO₂, whose ions really pair."], "caution": "The crystal's structure or ground state is in some doubt; see the notes after the results.", "values": {"gap_slope_with_pressure_meV_per_GPa": null, "gap_slope_with_log_volume_eV": null, "least_direct_gap_slope_with_log_volume_eV": null, "log_moment_slope_with_log_volume": null, "hydrostatic_bulk_modulus_GPa": null}, "structure": {"cell": {"a": 6.343, "b": 6.905, "c": 12.435, "alpha": 81.47, "beta": 87.13, "gamma": 76.01}, "sites": [["Mo", "2i", 0.1939, 0.1721, 0.128], ["Mo", "2i", 0.2411, 0.1864, 0.6212], ["P", "2i", 0.1345, 0.3778, 0.3543], ["P", "2i", 0.2621, 0.9914, 0.8786], ["P", "2i", 0.2769, 0.7446, 0.3141], ["O", "2i", 0.0787, 0.8109, 0.3856], ["O", "2i", 0.0949, 0.5038, 0.6383], ["O", "2i", 0.105, 0.8526, 0.8756], ["O", "2i", 0.1413, 0.4178, 0.0832], ["O", "2i", 0.1614, 0.2131, 0.2783], ["O", "2i", 0.2193, 0.1679, 0.7892], ["O", "2i", 0.2413, 0.2767, 0.46], ["O", "2i", 0.2365, 0.0669, 0.9895], ["O", "2i", 0.2696, 0.8669, 0.2021], ["O", "2i", 0.282, 0.5195, 0.2936], ["O", "2i", 0.3296, 0.9389, 0.6251], ["O", "2i", 0.479, 0.7299, 0.377], ["O", "2i", 0.4925, 0.8546, 0.8717]], "relaxed_in": "r²SCAN+U (U = 2.7 eV on Mo)", "starting_structure": "a calculated one from the Alexandria database"}, "ground_state": {"method": "r²SCAN+U", "program": "dft", "energy_above_hull_meV_per_atom": 0, "band_gap_eV": 0.79, "magnetic_order": "ferromagnetic", "kind_of_order_is_decided_in_this_method": false}, "notes_on_the_results": {"notes": ["Under pressure the structure rearranges, with atoms moving by up to 0.14 Å, so the numbers that follow may be far off, and don't count as results. With 2% less and more volume (steps of 0.02 in ln V), and the shape and atoms relaxed, in the same magnetic order, the pressure changes by +0.45 and −0.51 GPa, which is a bulk modulus of 24.0 GPa. Each 1% of volume changes a by 0.07%, b by 0.97% and c by −0.15%, and the angles too. The r²SCAN+U gap changes by −6 meV when squeezed and by +3 meV when stretched, so dE/d ln V is 0.22 eV and dE/dP is −9.2 meV per GPa. The least direct gap changes by 0 meV when squeezed and by −5 meV when stretched, so its dE/d ln V is −0.12 eV and its dE/dP is 5.1 meV per GPa. The integral of the spin density's size, which is 0.07 μB per atom, changes by −0.14% when squeezed and by +0.19% when stretched, so d ln m/d ln V is 0.08. The net moment doesn't change.", "The remaining notes are on the crystal's structure and ground state.", "The magnetic order is undecided, since the lowest states are too close to rank with confidence.", "The gap depends on the order: in r²SCAN+U and on the same k-points, another state, with opposed spins and no net moment, has a gap that is 0.15 eV wider."]}, "run_times": {"this_property": ["r²SCAN+U relaxation in a fixed cell, 11 runs (36 atoms, 90 k-points, spin-polarised): from 2.3 min (5 steps) to 7.9 min (9 steps) on 16 vCPUs (AMD EPYC), summing to 43 min.", "r²SCAN+U single point with band energies, 3 runs (36 atoms, 90 k-points, spin-polarised): from 70 s to 78 s (both of those: bands at 40 k-points) on 16 vCPUs, summing to 3.6 min.", "Together these used 13 vCPU-hours."]}}